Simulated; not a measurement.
{"formula": "La3Ga5HfO14", "space_group": "P321", "property": "spin–orbit splittings at the band edges", "method": {"name": "r²SCAN with spin–orbit coupling", "program": "dft", "known_error": "In our tests on 11 semiconductors with no atom heavier than tellurium, r²SCAN's split-off energies were typically 5% under the measured ones (in Carrier and Wei, arXiv:cond-mat/0403409), while its gaps are usually too narrow, and its spin splittings have had only one test against measurement (Sakano et al., arXiv:1205.3005)."}, "notes": ["The bands, and so the gap, were made self-consistent with spin–orbit coupling, with no atom moved.", "Coordinates of k are in the reciprocal axes of the conventional cell.", "The remaining notes are on the crystal's structure and ground state.", "The gap in r²SCAN is typically 20 to 30% too narrow, by our tests."], "structure": {"cell": {"a": 8.297, "c": 5.16}, "sites": [["La", "3e", 0.4264, 0, 0], ["Ga", "2d", "1/3", "2/3", 0.469], ["Ga", "3f", 0.7536, 0, 0.5], ["Hf", "1a", 0, 0, 0], ["O", "2d", "1/3", "2/3", 0.8185], ["O", "6g", 0.0829, 0.2281, 0.7568], ["O", "6g", 0.1469, 0.6879, 0.3034]], "relaxed_in": "r²SCAN", "starting_structure": "a calculated one from the Materials Project"}, "values": {"r²SCAN_gap_without_the_coupling_eV": 4.52, "r²SCAN_gap_with_the_coupling_eV": 4.51, "valence_top_at": "near k = (0, 0, 0.46)", "conduction_bottom_at": "Γ", "valence_spin_splitting_meV": 21, "valence_spin_splitting_coefficient_α_eV_Å": 0.21, "conduction_spin_splitting_meV": 0, "conduction_spin_splitting_coefficient_α_eV_Å": "under 0.05"}, "ground_state": {"method": "r²SCAN", "program": "dft", "energy_above_hull_meV_per_atom": 2, "magnetic_order": "none"}, "notes_on_the_results": {"notes": ["Without the coupling, neither edge is a threefold level that lies clear of the other bands, so no split-off energy is given.", "Spins at the valence edge: the band's two branches lie 21 meV apart. The edge lies 0.051 Å⁻¹ from A, where time reversal makes them meet, and 7.4 meV higher than the band there. Near A they part by 2αk, with a linear coefficient α of 0.21 eV Å along [0 0 1] and next to nothing across it. The spins keep mostly to one axis, along [0 0 1]. Their component along it makes up 100% of their squared length, with each direction of k weighted by its splitting squared. Rashba's pattern makes up 0% of the spins' squared length, with the same weights.", "Spins at the conduction edge: the band's two branches lie within 1 meV of each other. Near Γ they have no splitting that is linear in k, or one with a coefficient under 0.05 eV Å. The fit gives about 0.008, which is too small to be resolved here."]}, "run_times": {"this_property": ["r²SCAN+SOC single point with band energies (23 atoms, 36 k-points, with a search for the band edges over many further k-points): 81 s on 16 vCPUs (AMD EPYC)."]}}